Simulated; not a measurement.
{"formula": "MgSi16O32", "space_group": "P2/m", "property": "Bader charges", "method": {"name": "r²SCAN, with Bader's analysis of the density", "program": "our DFT code", "known_error": "In our tests on over 100 crystals, our DFT code's and VASP's mean charges of an element differed by 0.01 e in the median, and by about 0.3 e at most, in perchlorates, where our DFT code's match a calculation with all the electrons."}, "notes": ["A Bader charge is not an oxidation state: in a salt it's usually smaller, and in an alloy it also counts how the atoms share the space.", "Our own script averages the atoms' charges, and gives any maximum of the density on a bond between two like atoms of a non-metal or metalloid to those atoms.", "The remaining notes are on the crystal's structure and ground state.", "The gap in r²SCAN is typically 20 to 30% too narrow, by our tests."], "values": {"mean_charges_e": {"Mg": 0.21, "Si": 3.37, "O": -1.69}, "mean_basin_volumes_Å3": {"Mg": 47.1, "Si": 2.7, "O": 18.7}}, "structure": {"cell": {"a": 9.867, "b": 8.345, "c": 10.042, "beta": 90.14}, "sites": [["Mg", "1a", 0, 0, 0], ["Si", "4o", 0.1383, 0.1877, 0.6545], ["Si", "4o", 0.1558, 0.3127, 0.3689], ["Si", "4o", 0.3451, 0.3128, 0.8671], ["Si", "4o", 0.3637, 0.1878, 0.1556], ["O", "2m", 0.1714, 0, 0.6365], ["O", "2m", 0.3323, 0, 0.1365], ["O", "2n", 0.1258, 0.5, 0.344], ["O", "2n", 0.3748, 0.5, 0.8424], ["O", "4o", 0.0233, 0.2104, 0.3274], ["O", "4o", 0.1899, 0.284, 0.5245], ["O", "4o", 0.2144, 0.2575, 0.7835], ["O", "4o", 0.2833, 0.2561, 0.282], ["O", "4o", 0.3166, 0.284, 0.0237], ["O", "4o", 0.4755, 0.2105, 0.8202]], "relaxed_in": "r²SCAN", "starting_structure": "a calculated one from the Materials Project"}, "ground_state": {"method": "r²SCAN", "program": "our DFT code", "energy_above_hull_meV_per_atom": 87, "magnetic_order": "none"}, "notes_on_the_results": {"notes": ["The basins leave out 17% of the cell, where the density is under 0.001 electrons per bohr³."]}, "run_times": {"this_property": ["Our DFT code, r²SCAN single point with Bader charges (49 atoms, 54 k-points): 33 s on 16 vCPUs (AMD EPYC)."]}}